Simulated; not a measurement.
{"formula": "KCaPu2Br8", "space_group": "P2/m", "property": "magnetic ground state among collinear orders", "method": {"name": "r²SCAN+rVV10", "program": "dft", "known_error": "On compounds of Ce, Yb and the actinides in our tests, it told rightly whether a magnet has a net moment or is an antiferromagnet in 29 of 41, and gave moments to 30 of 43 that have no magnetic order."}, "notes": ["The moments are spins alone, and a site's is that within a sphere whose radius is about 0.4 of its atom's shortest bond.", "The values with spin–orbit coupling rest on a further run, with no atom moved and the spins started along c. All the others leave it out. A small change in an actinide's spin doesn't show that the coupling matters little.", "The polarisation is averaged over about 0.1 eV.", "A partly filled 5f shell has several states in r²SCAN, and a calculation can end in one that is up to 0.1 eV per atom above the lowest, with another gap and another ranking of the magnetic orders. In our tests, r²SCAN's volumes for metals with moments on plutonium ran from 6% too small to 10% too large. In our tests, r²SCAN put plutonium's dihalides, Pu₂Cl₅ and Pu₂Br₅ 50 to 150 meV per atom below mixtures of the metal and the trihalide. That is doubtful, since a study of the phase diagram of Pu and PuCl₃ found no lower chloride (Los Alamos report LADC-5728).", "The moments on plutonium are the spins alone, without the orbital moment, which opposes the spin and is usually as large or larger. The real moments on plutonium, and their order, may be quite different, and in many such metals they vanish. With five 5f electrons plutonium's real moment is about 1 μB at most, and with six it is zero, so a larger spin here doesn't mean a larger real moment.", "Without a U, r²SCAN+rVV10 can turn an insulating oxide or halide with moments into a metal.", "r²SCAN+rVV10 can give a metal moments that are too large, or that the real one lacks, and can choose the wrong order."], "caution": "Some of these results are doubtful; see the notes after them.", "values": {"magnetic_order": "ferromagnetic", "kind_of_order_is_decided_in_this_method": false, "net_moment_μB_per_formula_unit": 11.0, "magnetisation_T": 0.3, "site_moments_μB": {"Pu": 5.19}, "spin_polarisation_at_fermi_level_percent": 100, "whole_band_gap_of_the_insulating_spin_eV": 5.14, "with_spin_orbit": {"sizes_of_spin_moments_μB": {"Pu": 5.03}, "net_spin_moment_μB_per_formula_unit": 10.72}, "without_it_on_the_same_k_points": {"sizes_of_spin_moments_μB": {"Pu": 5.19}, "net_spin_moment_μB_per_formula_unit": 11.0}, "list_of_orders": [{"order": "parallel spins", "energy_meV_per_magnetic_atom": 0}, {"order": "spins opposed in none of the Pu–Pu pairs at 4.47 Å, all at 6.71 Å and none at 7.00 Å", "energy_meV_per_magnetic_atom": 0.2}, {"order": "spins opposed in none of the Pu–Pu pairs at 4.47 Å, none at 6.71 Å and all at 7.00 Å", "energy_meV_per_magnetic_atom": 0.5}, {"order": "spins opposed in none of the Pu–Pu pairs at 4.47 Å, all at 6.71 Å and all at 7.00 Å", "energy_meV_per_magnetic_atom": 0.5}, {"order": "spins opposed in all of the Pu–Pu pairs at 4.47 Å, none at 6.71 Å and none at 7.00 Å", "energy_meV_per_magnetic_atom": 8.2}]}, "structure": {"cell": {"a": 6.714, "b": 9.012, "c": 6.999, "beta": 91.15}, "sites": [["K", "1a", 0, 0, 0], ["Ca", "1b", 0, 0.5, 0], ["Pu", "2l", 0.5, 0.252, 0.5], ["Br", "2m", 0.2592, 0, 0.6284], ["Br", "2n", 0.2506, 0.5, 0.6538], ["Br", "4o", 0.2539, 0.2727, 0.1533]], "relaxed_in": "r²SCAN+rVV10", "starting_structure": "a calculated one from the Alexandria database"}, "ground_state": {"method": "r²SCAN+rVV10", "program": "dft", "energy_above_hull_meV_per_atom": 49}, "notes_on_the_results": {"notes": ["By their coarse meshes of k-points, the list's energies can be several meV off.", "The magnetic order is undecided, since the lowest states are too close to rank with confidence. One of them has opposed spins and no net moment, and the values are for another.", "This is the lowest state found from 16 collinear starts. The list's distances and energies, per Pu, are from rougher runs with fewer k-points, on the structure relaxed from parallel spins. With the full k-points, and relaxed only where that promised a gain, the best other state lies 0.1 meV per Pu higher. The list leaves out further states, from +8.6 up.", "The ground state's Fermi level lies about 0.1 eV above a gap of about 0.4 eV, with 1 electron between them for every 12 atoms. It is a half-metal, with its gap in the minority spin. DFT can miss strong correlation in the 5f bands of plutonium, so the real states at the Fermi level may be quite different.", "Spin–orbit coupling takes the ground state's density of states at the Fermi level from 0.43 to 0.76 per eV per atom. So large a change may come from a sharp peak, and is then unreliable."]}}